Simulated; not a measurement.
{"formula": "Ca3PtGe3", "space_group": "C2/m", "property": "electric field gradients and quadrupole couplings", "method": {"name": "r²SCAN", "program": "dft", "known_error": "These runs use's own PAW data, which differ from the ground state's."}, "notes": ["The gradients are for atoms at rest. Vzz is the tensor's principal value of largest size. A coupling is the size of eQVzz/h, for the isotope's tabulated quadrupole moment Q (Stone, IAEA, INDC(NDS)-0833, 2021). A site's number counts its element's sites in the structure's order.", "Spin–orbit coupling is left out, which can move the gradients at and beside Pt. In our tests it moved some heavy elements' by next to nothing, and Bi's in Bi₂Se₃ by over half.", "We haven't compared a gradient at Pt with measurement, so the known error doesn't cover it."], "caution": "Some of these results are doubtful; see the notes after them.", "structure": {"cell": {"a": 10.68, "b": 4.419, "c": 14.225, "beta": 110.38}, "sites": [["Ca", "4i", 0.0345, 0, 0.3815], ["Ca", "4i", 0.1009, 0, 0.922], ["Ca", "4i", 0.2442, 0, 0.2318], ["Pt", "4i", 0.2486, 0, 0.608], ["Ge", "4i", 0.361, 0, 0.4615], ["Ge", "4i", 0.3916, 0, 0.9238], ["Ge", "4i", 0.4606, 0, 0.7677]], "relaxed_in": "r²SCAN", "starting_structure": "a guess, made by putting other elements into another crystal's structure, and relaxing or resizing it with learned potentials"}, "values": {"sites": {"Ca1": {"Vzz_1e21_V_per_m2": -0.91, "asymmetry": 0.16, "isotope": "43Ca", "quadrupole_coupling_size_MHz": 0.897, "highest_NQR_line_MHz": 0.192}, "Ca2": {"Vzz_1e21_V_per_m2": -0.81, "asymmetry": 0.52, "isotope": "43Ca", "quadrupole_coupling_size_MHz": 0.799, "highest_NQR_line_MHz": 0.166}, "Ca3": {"Vzz_1e21_V_per_m2": -0.96, "asymmetry": 0.38, "isotope": "43Ca", "quadrupole_coupling_size_MHz": 0.944, "highest_NQR_line_MHz": 0.199}, "Pt": {"Vzz_1e21_V_per_m2": 23.1, "asymmetry": 0.17, "Vzz_axis": "towards a neighbouring Ge"}, "Ge1": {"Vzz_1e21_V_per_m2": 9.61, "asymmetry": 0.9, "isotope": "73Ge", "quadrupole_coupling_size_MHz": 45.6, "highest_NQR_line_MHz": 7.07}, "Ge2": {"Vzz_1e21_V_per_m2": 8.98, "asymmetry": 0.86, "isotope": "73Ge", "quadrupole_coupling_size_MHz": 42.6, "highest_NQR_line_MHz": 6.65}, "Ge3": {"Vzz_1e21_V_per_m2": 9.9, "asymmetry": 0.3, "isotope": "73Ge", "quadrupole_coupling_size_MHz": 46.9, "highest_NQR_line_MHz": 7.76}}}, "ground_state": {"method": "r²SCAN", "program": "dft", "energy_above_hull_meV_per_atom": 0, "magnetic_order": "none"}, "notes_on_the_results": {"notes": ["By Löwdin's projections in the DFT code, Pt's d orbitals hold 9.02 electrons, and dxy + dx²−y² − (dxz + dyz)/2 − dz² is −0.04, with z along the axis of Vzz. These counts move charge from anions to cations, so they compare only between sites with like neighbours, and to about 0.03 electron. A positive imbalance makes Vzz more positive, but uneven p orbitals, which aren't counted, often outweigh it.", "The gradient at Pt is what is left of large parts that cancel.", "At Ca1, Ca2, Ca3, Ge1, Ge2 and Ge3, a coarser mesh of k-points may change the gradient by up to a quarter, or by 0.04 × 10²¹ V/m² where it is small.", "Where the asymmetry is near 1, Vzz's sign and axis say little."]}, "run_times": {"this_property": ["r²SCAN single point with electric field gradients (14 atoms, 735 k-points): 55 s on 16 vCPUs (Intel Xeon).", "r²SCAN single point with electric field gradients on a coarser k-mesh as a check (14 atoms, 288 k-points): 2.7 min on 4 vCPUs (Intel Xeon).", "r²SCAN single point (14 atoms, 288 k-points): 23 s on 16 vCPUs (AMD EPYC).", "Together these used 31 vCPU-minutes."]}}